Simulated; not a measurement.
{"formula": "CuCo2S4", "space_group": "Fd-3m", "property": "band gap", "method": {"name": "HSE06, without phonons or spin–orbit coupling", "program": "dft", "known_error": "In our tests HSE06 closed several narrow gaps, of up to 0.3 eV, and an optical one of 0.75 eV. A zero can also be false where the real crystal has a lower symmetry."}, "notes": ["The calculation keeps the crystal's symmetry, so it could miss a gap that needs orbitals or charges to order, or atoms to pair."], "structure": {"origin_choice": 2, "cell": {"a": 9.427}, "sites": [["Cu", "8a", 0.125, 0.125, 0.125], ["Co", "16d", 0.5, 0.5, 0.5], ["S", "32e", 0.2621, 0.2621, 0.2621]], "relaxed_in": "r²SCAN", "starting_structure": "a measured one from the Crystallography Open Database"}, "values": {"band_gap_eV": 0.0}, "measured": ["Measured: band gap 0 eV (a metal, no gap)."], "ground_state": {"method": "r²SCAN", "program": "dft", "energy_above_hull_meV_per_atom": 0, "band_gap_eV": 0.0, "magnetic_order": "none"}, "run_times": {"this_property": ["HSE06 single point with band energies (14 atoms, 4×4×4 k-mesh, bands at 1 k-point): 21 s on 16 vCPUs (AMD EPYC).", "HSE06 single point (14 atoms, 4×4×4 k-mesh): 16 s on 16 vCPUs (AMD EPYC).", "Together these used 9.9 vCPU-minutes."]}}